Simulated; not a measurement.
{"formula": "Sc2In", "space_group": "P6_3/mmc", "property": "surface energy and work function", "of": {"face": "(0 0 0 1)", "termination": "half a plane of Sc, with ScIn at 1.57 Å beneath it as cut"}, "method": {"name": "r²SCAN on a slab", "program": "dft", "known_error": "In our r²SCAN tests on four faces of Fe and Ni, work functions were 0.25 to 1.0 eV too low, and Fe's mean surface energy matched measurement; other magnets' are untested."}, "notes": ["Those differ slightly, which adds to the error of any difference between the runs, and can by itself fail a check.", "The slab was started in the crystal's magnetic order, and no other was tried at the face.", "The surface stress is rough: in our test on one face of a metal, it went from 0.8 to 1.9 N/m with the mesh and the thickness.", "The moments are sizes, for each element's outermost atoms, however deep those lie. Each is within a sphere whose radius is about 0.4 of its atom's shortest bond, so a change in that bond at the face changes the value by that alone.", "The cut leaves half of one plane on each side, and a face that ends in a whole plane can have very different values.", "The cut breaks 22.8 Sc–In (3.15 to 3.30 Å) and 18.2 Sc–Sc (3.15 to 3.30 Å) bonds per nm², for the two new faces together.", "The slab is bare and stoichiometric. A learned potential (PET-OMat) chose its cut and starting positions, from which r²SCAN relaxed it. A reconstruction may have been missed, and no other thickness was tried.", "The remaining notes are on the crystal's structure and ground state.", "r²SCAN can give a metal moments that are too large, or that the real one lacks, and can choose the wrong order."], "caution": "The crystal's structure or ground state is in some doubt; see the notes after the results.", "structure": {"cell": {"a": 5.034, "c": 6.296}, "sites": [["Sc", "2a", 0, 0, 0], ["Sc", "2c", "1/3", "2/3", 0.25], ["In", "2d", "1/3", "2/3", 0.75]], "relaxed_in": "r²SCAN", "starting_structure": "a calculated one from the Materials Project", "slab": {"atoms": 24, "thickness_A": 12.6, "surface_cell": {"a": 5.03, "b": 8.72, "gamma": 90.0}}}, "values": {"surface_energy_J_per_m2": 1.38, "work_function_eV": 3.04, "tensile_surface_stress_averaged_over_directions_N_per_m": 0.5, "outer_atoms_move_out_from_slab_middle_A": {"Sc": -0.2}, "moment_within_spheres_of_topmost_atoms_μB": {"Sc": 0.59}, "their_moment_within_spheres_in_the_crystal_μB": {"Sc": 0.42}}, "ground_state": {"method": "r²SCAN", "program": "dft", "energy_above_hull_meV_per_atom": 0, "magnetic_order": "ferromagnetic", "kind_of_order_is_decided_in_this_method": false}, "notes_on_the_results": {"notes": ["Another cut of this face gives 1.33 J/m², as the mean of its two sides.", "The remaining notes are on the crystal's structure and ground state.", "The magnetic order is undecided, since the lowest states are too close to rank with confidence."]}, "run_times": {"this_property": ["The learned potential PET-OMat, first guess at the structure, which DFT may not use (6 atoms): 12 s on 4 vCPUs (AMD EPYC).", "The learned potential PET-OMat, screening and relaxations of candidate slabs, 3 runs (at most 96 atoms): from 19 s (1 face) to 2.7 min (13 faces) on 16 vCPUs, summing to 3.7 min.", "r²SCAN relaxation in a fixed cell, 5 runs (spin-polarised, cell with vacuum): from 23 s (12 atoms, 64 k-points, 4 steps) to 3.5 min (36 atoms, 24 k-points, 5 steps) on 16 vCPUs (AMD EPYC), summing to 10 min.", "r²SCAN single point, 8 runs (spin-polarised): from 33 s (6 atoms, 1,638 k-points) to 3.5 min (36 atoms, 54 k-points, cell with vacuum) on 16 vCPUs (AMD EPYC), summing to 10 min.", "r²SCAN single point, 2 runs (6 atoms, spin-polarised): 34 s (11×11×11 k-mesh) and 92 s (1,485 k-points) on 4 vCPUs (AMD EPYC).", "r²SCAN relaxation in a fixed cell (18 atoms, 48 k-points, spin-polarised, cell with vacuum, 4 steps): 3.4 min on 16 vCPUs (AMD EPYC).", "Together these used 7.5 vCPU-hours.", "These runs were for 5 cuts of its faces together."]}}